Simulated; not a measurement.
{"title": "The residual resistivity of Al3Ta (D022) with Ta on sites of Al, 6.2 for each 100 of all its sites, which is 8% of its Al sites", "composition, at.%": {"Ta": 31.2, "Al": 68.8}, "the perfect crystal": "Al3Ta (D022), I4/mmm (139)", "series": ["The residual resistivity of Al3Ta (D022) with Ta on sites of Al", "The residual resistivity of Al3Ta (D022) with defects, about 6 for each 100 of all the crystal's sites", "The residual resistivity of aluminides with the other element on sites of Al, about 6 for each 100 of all the crystal's sites"], "method": "The Kubo–Greenwood formula, summed by our own script on the levels and velocities of plane-wave PAW DFT in VASP 6.6.1, in r²SCAN, PBEsol and LDA, all on structures that PBEsol relaxed at 400 eV on 2×2×2 k-points. Each method has one self-consistent run on each cell, on 8 other inequivalent k-points, at 400 eV, with a Gaussian smearing of 0.1 eV and the PBE PAW datasets Al and Ta. The runs have no spin, and no moments were tried. A periodic cell conducts perfectly by itself, so each one's conductivity, as a mean over directions, was summed with an added scattering rate η of 0.1 to 0.5 eV (a Lorentzian's half width), and fitted to 1/(ρ + aη) + cη. The result is the cells' mean ρ, and the extrapolation is our own. The atoms are at rest, so it leaves out phonons, as well as grain boundaries, surfaces, spin–orbit coupling and localisation beyond the cell.", "structures found by": "Three supercells of different shapes each had 48 Ta and 144 Al sites. In each, 12 random Al atoms were replaced by Ta. Each cell was shaken and relaxed on the learned potential PET-MAD, and PBEsol then relaxed its atoms and its cell. The disorder is frozen in, and wasn't annealed. We didn't calculate whether the crystal would hold so much, or would hold it in this form, so a real film may instead have other defects, clusters or a second phase.", "our tests": "We compared about 680 of our results with about 3 defects for each 100 sites, in PBEsol, with the dilute limit by another method and program, which they needn't match exactly. In hosts with ample carriers, about 530 defects with no spin gave a median of 0.99 times that limit, with four fifths between 0.78 and 1.22 times, and all between 0.3 and 2.5. Another 70 weak scatterers, whose limit is under 5 µΩ·cm, gave 0.8 to 2.3 times, and 34 that were run with spin 0.2 to 1.9. In semimetals and other hosts with few carriers, 46 gave 0.1 to 3.3 times. That leaves out the cases that we call unresolved and ten whose guests lay in another place, and no larger amount was compared. The functionals share these errors, so their spread is no bound on them.", "lab check": "This method narrowly passed its lab check on crystals. r²SCAN (or PBEsol, for three with moments) was off by a factor of 1.32 on average, where our limit for passing is 1.35, against the measured residual resistivities of 21 crystals with 2 to 26% of vacancies or solutes. It gave 0.6 to 1.3 times the measured value, but 3.5 times for one nitride whose perfect crystal is unstable. It put in the right order all ten pairs that differ only in amount, and whose measured values differ by over 20%. None had interstitials or exchanged atoms, and none was of NiAl, TiN, Ru, Mo, Rh or Ir.", "doubts": ["Spin–orbit coupling, which these values lack, raised the resistivity of a lone defect of their sort by 147% in our other runs.", "Some of these results are doubtful; see the notes after them."], "results": {"r²SCAN": {"the residual resistivity, in µΩ·cm": 304, "the same from each cell alone, µΩ·cm": [291, 335, 285], "the same from η of 0.2 to 0.6 eV, µΩ·cm": 302, "the same for the perfect crystal, which should give zero, µΩ·cm": 67.0, "states at the Fermi level, per eV and atom": 0.28, "the perfect crystal's states there": 0.15}, "PBEsol": {"the residual resistivity, in µΩ·cm": 279, "the same from each cell alone, µΩ·cm": [270, 306, 263], "the same from η of 0.2 to 0.6 eV, µΩ·cm": 279, "the same for the perfect crystal, which should give zero, µΩ·cm": 23.2, "states at the Fermi level, per eV and atom": 0.32, "the perfect crystal's states there": 0.17}, "LDA": {"the residual resistivity, in µΩ·cm": 281, "the same from each cell alone, µΩ·cm": [271, 307, 264], "the same from η of 0.2 to 0.6 eV, µΩ·cm": 279, "the same for the perfect crystal, which should give zero, µΩ·cm": 28.4, "states at the Fermi level, per eV and atom": 0.32, "the perfect crystal's states there": 0.16}}, "the methods' range, as % of their mean": 9, "the resistivity over the number of defects for each 100 of all the sites, µΩ·cm": {"r²SCAN": 49, "PBEsol": 45, "LDA": 45}, "each element's rough share of the states at the Fermi level within the atoms' spheres, in r²SCAN, %": {"Ta": 90, "Al": 10}, "the relaxed cells, in PBEsol": {"density, g/cm³": 7.83, "the perfect crystal's density, g/cm³": 6.97, "swelling over the perfect crystal with as many sites, % by volume (unsure by 0.5 points or more)": 2.1, "the largest principal strain of any cell against the perfect crystal, at equal volumes, % (unsure by up to 2 points)": 0.9, "rms move of the atoms from their sites, Å": 0.05, "shortest and typical distance from an atom of the first element to the nearest of the second, Å": {"Ta–Ta": [2.64, 2.84], "Ta–Al": [2.67, 2.72], "Al–Al": [2.66, 2.72]}}, "the first cell": {"vectors, Å": [[-7.752, 7.739, -8.477], [3.891, 11.619, 8.473], [11.643, 3.885, -8.477]], "atoms, Å": [["Al", 3.91, 11.64, -12.71], ["Al", -5.84, 7.73, -6.34], ["Al", 11.64, 5.83, -6.38], ["Al", -1.94, 9.67, -8.51], ["Al", 5.78, 3.9, -2.15], ["Al", -3.86, 7.74, -4.29], ["Al", -1.93, 7.74, -6.41], ["Al", 9.71, 9.7, -8.49], ["Al", -0.01, 5.8, -2.14], ["Al", -1.93, 7.74, -2.14], ["Al", 0.01, 7.74, -4.28], ["Al", 1.97, 7.79, -6.4], ["Al", 0.02, 9.68, -6.39], ["Al", 1.97, 9.72, -8.54], ["Al", 3.9, 9.75, -10.57], ["Al", 1.98, 11.68, -10.63], ["Al", 3.9, 15.5, -12.71], ["Al", 1.89, 3.91, 2.13], ["Al", 11.64, 9.7, -6.35], ["Al", 1.92, 5.81, 0.0], ["Al", 3.87, 5.82, -2.1], ["Al", 1.93, 7.73, -2.13], ["Al", 3.87, 7.77, -4.24], ["Al", 5.84, 7.79, -6.32], ["Al", 3.91, 9.74, -6.33], ["Al", 5.87, 9.72, -8.49], ["Al", 7.81, 9.72, -10.6], ["Al", 5.89, 11.66, -10.57], ["Al", -3.86, 11.62, -4.26], ["Al", -1.9, 11.63, -6.37], ["Al", -3.89, 13.53, -6.31], ["Al", 5.8, 5.8, -0.01], ["Al", 7.76, 5.85, -2.17], ["Al", 5.81, 7.75, -2.09], ["Al", 7.78, 7.76, -4.23], ["Al", 9.72, 7.77, -6.37], ["Al", 7.79, 9.73, -6.35], ["Al", 1.94, 13.54, -8.45], ["Al", 3.91, 13.57, -10.62], ["Al", 1.95, 15.47, -10.59], ["Al", -1.9, 9.67, -0.01], ["Al", 0.01, 9.67, -2.14], ["Al", -1.92, 11.62, -2.13], ["Al", 0.01, 11.59, -4.27], ["Al", 1.92, 11.57, -6.37], ["Al", 0.0, 13.54, -6.4], ["Al", 11.65, 11.64, -4.21], ["Al", 1.91, 7.74, 2.15], ["Al", 0.01, 9.68, 2.11], ["Al", 1.93, 9.66, -0.01], ["Al", 3.85, 9.64, -2.11], ["Al", 1.94, 11.6, -2.15], ["Al", 3.9, 11.64, -4.21], ["Al", 5.89, 11.62, -6.36], ["Al", 5.87, 13.57, -8.4], ["Al", 7.81, 13.56, -10.57], ["Al", 5.87, 15.47, -10.56], ["Al", -3.86, 13.55, -2.13], ["Al", 13.58, 11.64, -2.11], ["Al", -1.92, 15.47, -6.34], ["Al", 3.88, 9.68, 2.14], ["Al", 5.8, 9.65, -0.04], ["Al", 7.8, 9.67, -2.11], ["Al", 7.79, 11.63, -4.17], ["Al", 9.73, 11.63, -6.35], ["Al", 7.83, 13.55, -6.37], ["Al", 0.0, 15.49, -4.25], ["Al", 1.92, 15.49, -6.38], ["Al", 7.72, 9.65, 2.11], ["Al", 1.95, 17.4, -8.44], ["Al", 3.86, 17.42, -10.55], ["Al", 9.72, 11.64, -2.14], ["Al", -1.93, 13.54, -0.01], ["Al", 0.01, 13.54, -2.14], ["Al", -1.91, 15.48, -2.14], ["Al", 11.65, 15.51, -4.24], ["Al", 1.93, 11.61, 2.1], ["Al", 0.02, 13.56, 2.11], ["Al", 1.95, 13.55, -0.02], ["Al", 3.87, 13.57, -2.12], ["Al", 1.97, 15.48, -2.12], ["Al", 3.89, 15.48, -4.28], ["Al", 5.85, 15.47, -6.37], ["Al", 3.89, 17.42, -6.36], ["Al", 5.83, 21.31, -8.46], ["Al", 3.88, 9.7, 6.34], ["Al", 13.59, 15.5, -2.11], ["Al", 3.87, 11.6, 4.22], ["Al", 5.8, 11.59, 2.13], ["Al", 3.88, 13.53, 2.1], ["Al", 5.86, 13.52, 0.02], ["Al", 7.78, 13.56, -2.12], ["Al", 5.83, 15.5, -2.13], ["Al", 7.79, 15.5, -4.22], ["Al", 9.73, 15.5, -6.35], ["Al", 7.8, 17.44, -6.38], ["Al", -1.94, 17.42, 0.02], ["Al", -0.02, 17.44, -2.09], ["Al", 5.8, 11.64, 6.36], ["Al", 7.75, 11.63, 4.2], ["Al", 9.69, 13.57, 0.1], ["Al", 11.64, 13.58, -2.11], ["Al", 9.73, 15.48, -2.08], ["Al", 3.88, 19.38, -4.24], ["Al", 5.84, 19.38, -6.37], ["Al", 3.9, 21.3, -6.33], ["Al", 7.77, 7.74, -12.67], ["Al", 1.94, 15.47, 2.1], ["Al", -3.88, 5.77, -6.36], ["Al", 3.94, 17.45, -2.13], ["Al", 1.94, 19.39, -2.08], ["Al", 9.71, 5.82, -8.5], ["Al", -0.03, 1.95, -2.13], ["Al", -1.93, 3.87, -2.16], ["Al", -0.01, 3.87, -4.31], ["Al", 0.02, 5.81, -6.41], ["Al", 1.99, 5.82, -8.44], ["Al", 7.76, 17.42, -2.11], ["Al", 1.98, 7.73, -10.62], ["Al", 7.79, 19.36, -4.2], ["Al", 9.72, 19.36, -6.38], ["Al", 7.78, 21.28, -6.35], ["Al", 1.9, 1.96, 0.04], ["Al", 3.84, 1.95, -2.11], ["Al", 1.91, 3.87, -2.11], ["Al", 3.87, 3.87, -4.28], ["Al", 5.82, 3.91, -6.32], ["Al", 3.93, 5.86, -6.36], ["Al", 5.86, 5.85, -8.48], ["Al", 11.68, 17.41, -2.12], ["Al", 1.97, 11.64, -14.83], ["Al", 7.76, 5.85, -6.33], ["Ta", 15.51, 15.49, 0.01], ["Ta", 5.79, 1.95, -4.2], ["Ta", 0.03, 9.71, -10.64], ["Ta", -3.95, 7.77, -8.42], ["Ta", -3.88, 9.71, -6.37], ["Ta", -1.92, 5.81, -4.27], ["Ta", 0.08, 7.78, -8.53], ["Ta", 2.01, 9.68, -12.71], ["Ta", -0.03, 3.89, -0.02], ["Ta", 1.95, 5.8, -4.28], ["Ta", 3.94, 7.8, -8.5], ["Ta", 5.84, 9.67, -12.67], ["Ta", 3.85, 3.89, 0.05], ["Ta", 5.79, 5.89, -4.21], ["Ta", 7.76, 7.77, -8.5], ["Ta", 9.76, 5.87, -4.26], ["Ta", -1.94, 9.66, -4.3], ["Ta", 0.01, 11.62, -8.56], ["Ta", 0.01, 7.74, -0.01], ["Ta", 1.93, 9.66, -4.25], ["Ta", 3.92, 11.67, -8.45], ["Ta", 3.88, 13.51, -6.33], ["Ta", 5.85, 13.58, -12.74], ["Ta", 5.78, 17.41, -12.67], ["Ta", 5.84, 17.42, -8.46], ["Ta", 3.85, 7.72, 0.05], ["Ta", -3.87, 15.47, -4.25], ["Ta", 5.84, 9.69, -4.19], ["Ta", 5.81, 11.61, -2.1], ["Ta", 7.81, 11.64, -8.48], ["Ta", -0.02, 15.45, -8.49], ["Ta", 9.73, 9.68, -4.24], ["Ta", -1.88, 13.51, -4.24], ["Ta", 0.01, 11.61, -0.02], ["Ta", 1.92, 13.55, -4.29], ["Ta", 3.86, 15.43, -8.45], ["Ta", 1.91, 9.72, 4.24], ["Ta", 3.85, 11.57, -0.04], ["Ta", 5.87, 13.58, -4.26], ["Ta", 7.84, 15.48, -8.48], ["Ta", -1.91, 17.43, -4.21], ["Ta", 7.76, 11.55, -0.03], ["Ta", 9.65, 11.62, 2.14], ["Ta", 7.75, 13.55, 2.12], ["Ta", 9.73, 13.58, -4.24], ["Ta", 11.61, 11.67, 0.03], ["Ta", -0.01, 15.45, -0.01], ["Ta", 1.93, 17.42, -4.23], ["Ta", 1.95, 17.43, -0.03], ["Ta", 1.94, 13.54, 4.22], ["Ta", 3.93, 15.48, 0.02], ["Ta", 5.9, 15.43, 2.1], ["Ta", 5.85, 17.42, -4.28], ["Ta", 7.81, 19.4, -8.5], ["Ta", 5.77, 13.53, 4.25], ["Ta", 7.83, 15.55, 0.01], ["Ta", 9.71, 17.44, -4.21], ["Ta", 5.84, 7.76, -10.58], ["Ta", 11.67, 15.52, 0.03], ["Ta", 7.78, 3.91, -4.26]]}, "notes_on_the_results": {"doubts": ["Above about 300 µΩ·cm, localisation and the functionals' too small gaps matter, so the true value may be far higher.", "The perfect crystal should give zero, but gives 67 µΩ·cm in r²SCAN and 28 µΩ·cm in LDA, as the fit can take low transitions between a crystal's own bands for scattering. But these cells' spectrum in PBEsol is flat on average up to 0.3 eV, and each method's value is within 10% of what its lowest 0.05 eV gives with no fit, so the fit probably doesn't err so here.", "The perfect crystal has few or slow carriers, which so few k-points sample poorly, so with few or weak defects the value may be off severalfold."]}, "run_times": ["relaxations with the learned potential PET-MAD, and not DFT, 4 runs (192 atoms): 16 to 33 s each on 4 vCPUs (AMD EPYC, Intel Xeon).", "PBEsol relaxation, in VASP, 4 runs (192 atoms): 233 to 948 s each on 32 vCPUs (AMD EPYC, Intel Xeon).", "r²SCAN single point with optical matrix elements, in VASP, 6 runs (192 atoms): 601 to 1,523 s each on 32 vCPUs (AMD EPYC, Intel Xeon).", "PBEsol single point with optical matrix elements, in VASP, 6 runs (192 atoms): 371 to 1,147 s each on 32 vCPUs (AMD EPYC, Intel Xeon).", "LDA single point with optical matrix elements, in VASP, 6 runs (192 atoms): 420 to 964 s each on 32 vCPUs (AMD EPYC, Intel Xeon)."]}